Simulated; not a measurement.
{"formula": "Ba2AgAl4Ge3", "space_group": "P-4m2", "property": "electric field gradients and quadrupole couplings", "method": {"name": "r²SCAN", "program": "dft", "known_error": "In our tests on 74 crystals, 83 quadrupole couplings of various elements lay typically 10% from the measured ones, and within 25% four times in five, though small ones can be far off."}, "notes": ["The gradients are for atoms at rest. Vzz is the tensor's principal value of largest size. A coupling is the size of eQVzz/h, for the isotope's tabulated quadrupole moment Q (Stone, IAEA, INDC(NDS)-0833, 2021). A site's number counts its element's sites in the structure's order."], "caution": "Some of these results are doubtful; see the notes after them.", "values": {"sites": {"Ba": {"Vzz_1e21_V_per_m2": -3.28, "asymmetry": 0.71, "isotope": "137Ba", "quadrupole_coupling_size_MHz": 18.7, "highest_NQR_line_MHz": 10.1}, "Ag": {"Vzz_1e21_V_per_m2": -9.85, "asymmetry": 0.0}, "Al1": {"Vzz_1e21_V_per_m2": -1.24, "asymmetry": 0.0, "Vzz_axis": "along c", "isotope": "27Al", "quadrupole_coupling_size_MHz": 4.41, "highest_NQR_line_MHz": 1.32}, "Al2": {"Vzz_1e21_V_per_m2": -1.08, "asymmetry": 0.0, "Vzz_axis": "along c", "isotope": "27Al", "quadrupole_coupling_size_MHz": 3.82, "highest_NQR_line_MHz": 1.14}, "Al3": {"Vzz_1e21_V_per_m2": -1.98, "asymmetry": 0.29, "Vzz_axis": "at right angles to c", "isotope": "27Al", "quadrupole_coupling_size_MHz": 7.02, "highest_NQR_line_MHz": 2.07}, "Ge1": {"Vzz_1e21_V_per_m2": -9.55, "asymmetry": 0.0, "isotope": "73Ge", "quadrupole_coupling_size_MHz": 45.3, "highest_NQR_line_MHz": 7.54}, "Ge2": {"Vzz_1e21_V_per_m2": 0.28, "asymmetry": 0.89, "isotope": "73Ge", "quadrupole_coupling_size_MHz": 1.31, "highest_NQR_line_MHz": 0.204}}}, "structure": {"cell": {"a": 4.65, "c": 10.602}, "sites": [["Ba", "2g", 0, 0.5, 0.2464], ["Ag", "1a", 0, 0, 0], ["Al", "1c", 0.5, 0.5, 0.5], ["Al", "1d", 0, 0, 0.5], ["Al", "2g", 0, 0.5, 0.8785], ["Ge", "1b", 0.5, 0.5, 0], ["Ge", "2g", 0, 0.5, 0.6233]], "relaxed_in": "r²SCAN", "starting_structure": "a calculated one from the Alexandria database"}, "ground_state": {"method": "r²SCAN", "program": "dft", "energy_above_hull_meV_per_atom": 108, "magnetic_order": "none"}, "notes_on_the_results": {"notes": ["By Löwdin's projections, Al1's p orbital along the axis of Vzz holds 0.68 electrons, and the two across it 0.58 each on average; Al2's p orbital along the axis of Vzz holds 0.66 electrons, and the two across it 0.58 each on average; Al3's p orbital along the axis of Vzz holds 0.87 electrons, and the two across it 0.63 each on average. These counts move charge from anions to cations, so they compare only between sites with like neighbours, and to about 0.03 electron. In our tests such counts followed large changes of a gradient, but not always those of about 10%.", "At Ba, Ag, Ge1 and Ge2, a coarser mesh of k-points may change the gradient by up to a quarter, or by 0.04 × 10²¹ V/m² where it is small.", "Where the asymmetry is near 1, Vzz's sign and axis say little."]}, "run_times": {"this_property": ["r²SCAN single point with electric field gradients (10 atoms, 1,690 k-points): 21 s on 16 vCPUs (AMD EPYC).", "r²SCAN single point with electric field gradients (10 atoms, 784 k-points): 36 s on 4 vCPUs (AMD EPYC).", "r²SCAN single point (10 atoms, 384 k-points): 31 s on 4 vCPUs (AMD EPYC).", "Together these used 10 vCPU-minutes."]}}